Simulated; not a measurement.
{"formula": "Tl2PbPuS4", "space_group": "P2/m", "property": "relaxed structure and formation energy", "method": {"name": "r²SCAN+rVV10", "program": "dft", "known_error": "On compounds of Pa to Cm in our tests, with or without rVV10, it missed over 50 measured formation enthalpies by 0.07 to 0.08 eV per atom and 147 volumes by 2.2% on average."}, "notes": ["A learned potential took the relaxation's first steps, and DFT finished it. No distortion of lower symmetry was looked for, except any that an order of spins or orbitals brings, so the crystal may be unstable against one.", "The values with spin–orbit coupling rest on a further run, with no atom moved and the spins started along c. All the others leave it out. With Pa to Cm we haven't tested the coupling's effect on the formation energy against measurement, and it can differ much between functionals and between programs.", "The hull is built from a list of measured and predicted phases of these elements, in the same method. Most of those were relaxed by a learned potential and then loosely by DFT, which in a few left the potential's cell as it was.", "In our tests the cohesive energies of Th to Cm missed by up to 1 eV per atom.", "Without spin–orbit coupling, which lowers free atoms of Tl, Pb, Bi and Po, the cohesive energy is too high.", "The density takes Pu's mass number as 244.", "A label such as Tl1 counts that element's sites, in the structure's order.", "Our list of phases has no other structure of this formula, so none was compared.", "A partly filled 5f shell has several states in r²SCAN, and a calculation can end in one that is up to 0.1 eV per atom above the lowest, with another gap and another ranking of the magnetic orders.", "The moments on plutonium are the spins alone, without the orbital moment, which opposes the spin and is usually as large or larger. The real moments on plutonium, and their order, may be quite different, or they may vanish. With five 5f electrons plutonium's real moment is about 1 μB at most, and with six it is zero, so a larger spin here doesn't mean a larger real moment.", "Plutonium has no stable isotope, so this crystal is radioactive.", "r²SCAN+rVV10 can choose the wrong magnetic order, or give one to a crystal that really has none."], "structure": {"cell": {"a": 7.191, "b": 4.124, "c": 7.658, "beta": 107.93}, "sites": [["Tl", "1a", 0, 0, 0], ["Tl", "1e", 0.5, 0.5, 0], ["Pb", "1f", 0, 0.5, 0.5], ["Pu", "1g", 0.5, 0, 0.5], ["S", "2m", 0.2651, 0, 0.7094], ["S", "2n", 0.2849, 0.5, 0.2969]], "relaxed_in": "r²SCAN+rVV10", "before_relaxation": {"source": "a calculated one from the Alexandria database", "space_group": "P2/m", "cell": {"a": 7.272, "b": 4.148, "c": 7.734, "beta": 107.94}, "sites": [["Tl", "1a", 0, 0, 0], ["Tl", "1e", 0.5, 0.5, 0], ["Pb", "1f", 0, 0.5, 0.5], ["Pu", "1g", 0.5, 0, 0.5], ["S", "2m", 0.266, 0, 0.7071], ["S", "2n", 0.2888, 0.5, 0.3012]]}}, "values": {"formation_energy_eV_per_atom": -1.022, "energy_above_hull_meV_per_atom": 18, "cohesive_energy_eV_per_atom": 4.0, "band_gap_eV": 0.13, "gap_is_direct": false, "least_direct_gap_eV": 0.14, "density_g_per_cm3": 7.59, "volume_Å3_per_atom": 27.01, "magnetic_order": "antiferromagnetic", "kind_of_order_is_decided_in_this_method": true, "net_moment_μB_per_formula_unit": 0.0, "formation_energy_with_spin_orbit_eV_per_atom": -0.96, "band_gap_with_spin_orbit_eV": 0.12, "dimensions_of_bonding": 3, "is_polar": false, "nearest_neighbours_Å": {"Pu–S": 2.66, "Pb–S": 2.93, "Tl–S": 3.12}, "neighbours": {"Tl1": "6 S (4 at 3.28 and 2 at 3.35 Å) [TlS₆ octahedron, angles 78 to 102°]", "Tl2": "6 S at 3.12 Å [TlS₆ octahedron, angles 76 to 104°]", "Pb": "6 S at 2.93 Å [PbS₆ octahedron, angles 81 to 99°]", "Pu": "6 S (2 at 2.66 and 4 at 2.75 Å) [PuS₆ octahedron, angles 83 to 97°]", "S1": "1 Pu at 2.66 Å, 2 Pb at 2.93 Å and 3 Tl (2 at 3.12 and 1 at 3.35 Å)", "S2": "2 Pu at 2.75 Å, 1 Pb at 2.93 Å and 3 Tl (1 at 3.12 and 2 at 3.28 Å)"}, "lowest_mixture_of_other_formulas": [{"formula": "Tl4PuS4", "space_group": "C2/m", "share_of_atoms": 0.54, "formation_energy_eV_per_atom": -0.936, "structure_is_from": "Alexandria"}, {"formula": "PbS", "space_group": "Fm-3m", "share_of_atoms": 0.25, "formation_energy_eV_per_atom": -0.671, "structure_is_from": "the Materials Project"}, {"formula": "Pu3S5", "space_group": "Pnma", "share_of_atoms": 0.12, "formation_energy_eV_per_atom": -2.043, "structure_is_by_analogy": true}, {"formula": "TlPu2S6", "space_group": "Immm", "share_of_atoms": 0.09, "formation_energy_eV_per_atom": -1.349, "structure_is_by_analogy": true}], "energy_above_that_mixture_meV_per_atom": 18}, "notes_on_the_results": {"notes": ["Through its 6 S, Tl1 shares edges with 6 Tl, 4 Pb and 2 Pu, and corners with 6 Pu. Through its 6 S, Tl2 shares edges with 6 Tl, 2 Pb and 4 Pu, and corners with 6 Pb. Through its 6 S, Pb shares edges with 6 Tl, 2 Pb and 4 Pu, and corners with 6 Tl. Through its 6 S, Pu shares edges with 6 Tl, 4 Pb and 2 Pu, and corners with 6 Tl.", "The formation energy is relative to hcp Tl, fcc Pb, distorted δ-Pu (not its usual form, antiferromagnetic in r²SCAN+rVV10, unlike the real metal) and orthorhombic S₈.", "Its gap is called direct or indirect in the zone of the magnetic cell, which is twice as large as the crystal's primitive cell and folds its bands. r²SCAN puts the filled 5f levels of plutonium too high and the empty ones too low, so the real gap may be much wider than r²SCAN's.", "Spin–orbit coupling changes the gap by at most a third, and on average narrows the direct gaps by under a third of the least one, so the bands are taken not to be inverted by it."]}, "run_times": {"relaxation_and_ground_state": ["The learned potential PET-OMat, first guess at the structure, which DFT may not use (8 atoms): 8 s on 4 vCPUs (AMD EPYC).", "r²SCAN+rVV10 single point (8 atoms, 48 k-points, spin-polarised): 92 s on 4 vCPUs (Intel Xeon).", "r²SCAN+rVV10 single point, 12 runs (spin-polarised, light settings): from 25 s (8 atoms, 200 k-points) to 40 s (16 atoms, 120 k-points) on 16 vCPUs (Intel Xeon), summing to 6.6 min.", "r²SCAN+rVV10 relaxation, 5 runs (spin-polarised): from 1.8 min (8 atoms, 384 k-points, 3 steps) to 5.2 min (16 atoms, 224 k-points, 4 steps) on 16 vCPUs (Intel Xeon), summing to 14 min.", "r²SCAN+rVV10 single point with band energies, 4 runs (16 atoms, spin-polarised): from 35 s (30 k-points, bands at 11 k-points) to 2.3 min (224 k-points, bands at 110 k-points) on 16 vCPUs (Intel Xeon), summing to 6.1 min.", "r²SCAN+rVV10+SOC single point with band energies, 2 runs (16 atoms, 30 k-points): 5.1 min (bands at 11 k-points) and 13 min (with a search for the band edges over many further k-points) on 16 vCPUs (Intel Xeon).", "Together these used 12 vCPU-hours."]}}